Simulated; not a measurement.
{"formula": "Fe2AsTe3", "space_group": "Pm", "property": "relaxed structure and formation energy", "method": {"name": "r²SCAN", "program": "dft", "known_error": "On magnetic metals in our tests, it missed measured formation enthalpies by 0.08 eV per atom and volumes by 2% on average. Its competing phases and elements may have used any of our builds. Put on one zero, their energies agreed within 0.13 meV per atom in nine of ten, but about one magnetic run in fifty ended in another state."}, "notes": ["A learned potential took the relaxation's first steps, and DFT finished it. No distortion of lower symmetry was looked for, except any that an order of spins or orbitals brings, so the crystal may be unstable against one.", "The values with spin–orbit coupling rest on a further run, with no atom moved and the spins started along c. All the others leave it out.", "The hull is built from a list of measured and predicted phases of these elements, in the same method. Most of those were relaxed by a learned potential and then loosely by DFT, which in a few left the potential's cell as it was.", "In our tests the cohesive energies of 22 transition metals missed by 0.4 eV per atom on average, and a compound carries its elements' errors in proportion.", "The states at the Fermi level are averaged over about 0.1 eV.", "A label such as Fe1 counts that element's sites, in the structure's order.", "Our list of phases has no other structure of this formula, so none was compared.", "r²SCAN can give a metal moments that are too large, or that the real one lacks, and can choose the wrong order."], "structure": {"cell": {"a": 5.206, "b": 3.783, "c": 6.19, "beta": 90.5}, "sites": [["Fe", "1a", 0, 0, 0], ["Fe", "1b", 0.4781, 0.5, 0.4842], ["As", "1a", 0.2081, 0, 0.3459], ["Te", "1a", 0.7947, 0, 0.6218], ["Te", "1b", 0.2741, 0.5, 0.8567], ["Te", "1b", 0.7192, 0.5, 0.1302]], "relaxed_in": "r²SCAN", "before_relaxation": {"source": "a calculated one from the Open Quantum Materials Database", "space_group": "Pm", "cell": {"a": 5.235, "b": 3.686, "c": 6.169, "beta": 90.51}, "sites": [["Fe", "1a", 0, 0, 0], ["Fe", "1b", 0.482, 0.5, 0.4863], ["As", "1a", 0.2139, 0, 0.3446], ["Te", "1a", 0.7918, 0, 0.6227], ["Te", "1b", 0.2761, 0.5, 0.8502], ["Te", "1b", 0.7166, 0.5, 0.1365]]}}, "values": {"formation_energy_eV_per_atom": -0.036, "energy_above_hull_meV_per_atom": 67, "cohesive_energy_eV_per_atom": 3.2, "band_gap_eV": 0.0, "states_at_fermi_level_per_eV_per_atom": 0.18, "unenhanced_sommerfeld_coefficient_mJ_per_K2_per_mol_of_atoms": 0.42, "density_g_per_cm3": 7.76, "volume_Å3_per_atom": 20.32, "magnetic_order": "ferrimagnetic", "kind_of_order_is_decided_in_this_method": true, "net_moment_μB_per_formula_unit": 1.07, "formation_energy_with_spin_orbit_eV_per_atom": -0.03, "band_gap_with_spin_orbit_eV": 0.0, "states_at_fermi_level_with_spin_orbit_per_eV_per_atom": 0.18, "dimensions_of_bonding": 3, "is_polar": true, "nearest_neighbours_Å": {"Fe–As": 2.39, "Fe–Te": 2.53}, "neighbours": {"Fe1": "1 As at 2.39 Å and 5 Te (4 at 2.53 and 1 at 2.56 Å) [FeAsTe₅ octahedron, angles 83 to 97°]", "Fe2": "2 As at 2.50 Å and 4 Te (1 at 2.53, 1 at 2.55 and 2 at 2.64 Å) [FeAs₂Te₄ octahedron, angles 85 to 98°]", "As": "3 Fe (1 at 2.39 and 2 at 2.50 Å) and 1 Te at 2.76 Å", "Te1": "3 Fe (1 at 2.56 and 2 at 2.64 Å) and 1 As at 2.76 Å", "Te2": "3 Fe (2 at 2.53 and 1 at 2.55 Å) and 1 Te at 2.86 Å", "Te3": "3 Fe at 2.53 Å and 1 Te at 2.86 Å"}, "shortest_distances_of_other_pairs_Å": {"Fe–Fe": 3.78}, "lowest_mixture_of_other_formulas": [{"formula": "FeAsTe", "space_group": "P2_1/c", "share_of_atoms": 0.5, "formation_energy_eV_per_atom": -0.116, "structure_is_from": "the Materials Project"}, {"formula": "FeTe", "space_group": "Cmme", "share_of_atoms": 0.333, "formation_energy_eV_per_atom": -0.134, "structure_is_from": "the Materials Project"}, {"formula": "Te", "share_of_atoms": 0.167}], "energy_above_that_mixture_meV_per_atom": 67}, "notes_on_the_results": {"notes": ["The formation energy is relative to ferromagnetic bcc Fe, black As (not its usual form) and trigonal Te.", "Its electrons could fill whole bands, but these overlap the next by at least 0.87 eV."]}, "run_times": {"relaxation_and_ground_state": ["The learned potential PET-OMat, first guess at the structure, which DFT may not use (6 atoms): 11 s on 4 vCPUs (AMD EPYC).", "r²SCAN single point, 11 runs (6 atoms): from 16 s (80 k-points, spin-polarised) to 39 s (360 k-points, spin-polarised, light settings) on 4 vCPUs (AMD EPYC), summing to 5.4 min.", "r²SCAN single point, 18 runs (spin-polarised): from 15 s (12 atoms, 180 k-points, light settings) to 2.4 min (24 atoms, 176 k-points) on 16 vCPUs (AMD EPYC), summing to 9.1 min.", "r²SCAN relaxation, 4 runs (spin-polarised): from 31 s (6 atoms, 300 k-points, 7 steps) to 76 s (12 atoms, 352 k-points, 6 steps) on 16 vCPUs (AMD EPYC), summing to 3.1 min.", "r²SCAN single point with band energies (6 atoms, 704 k-points, bands at 486 k-points, spin-polarised): 48 s on 16 vCPUs (AMD EPYC).", "r²SCAN single point with density of states (6 atoms, 160 k-points, 1,280-point k-mesh for the density of states, spin-polarised): 24 s on 16 vCPUs (AMD EPYC).", "r²SCAN+SOC single point with density of states (6 atoms, 160 k-points, 1,280-point k-mesh for the density of states): 71 s on 16 vCPUs (AMD EPYC).", "Together these used 4.3 vCPU-hours."]}}